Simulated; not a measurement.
{"material": "amorphous SiO₂/largely crystalline HfO₂ with an oxide layer of 50% Ca and 50% Dy", "family": "dipole layers between amorphous silica and largely crystalline hafnia", "design": {"dopant": "Ca", "codopant": "Dy", "share": 50}, "added_cations_1e14_per_cm2": {"Ca": 3.63, "Dy": 3.63}, "method": "Learned potentials made this structure. NEP89 quenched the two films, and PET-MAD relaxed them, and then, with every mass set to 25 u, melted the middle of the stack at 5000 K, held it at 3200 K for 4.5 ps, cooled it to 1400 K in 9 ps and then to 100 K, and relaxed it. r²SCAN in our DFT code at 500 eV (PAW, Γ point, dipole correction) then relaxed it for up to 12 steps, towards 0.12 eV/Å. Atoms tagged 0 stayed where the potentials put them, and those tagged 2 moved as one body. The undoped stacks' and crystalline oxides' values were calculated beforehand in our DFT code, with the same PAW files. A threshold shift is the vacuum step of a blank, which is the same stack with a layer of HfO₂, less this stack's. The learned potential is poor for open 4f shells, so it melted Y in place of Dy, and only the DFT relaxation tells the two apart. There Dy is trivalent, with its 4f electrons held in the core, so their levels are left out of the gap.", "check_against_measurements": "This method missed its check: for six elements, differences between mean shifts were 0.32 V off, where 0.25 was allowed and predicting no change gives 0.44. That supports a large change's direction, and not its size. The other quantities are unchecked. No measured shift was compared for Ca. Measured with Dy alone, in other stacks: about −0.25 V from a 1 nm cap, of which an unknown share reached the interface (Van Elshocht et al., Journal of Vacuum Science and Technology B 27, 209, 2009).", "limits": "There is no silicon channel, gate metal or fixed charge, and the layer was put at the interface by hand. The potentials have no explicit long-range electrostatics. PET-MAD's energies favour large dipoles more than r²SCAN's do, so it probably exaggerates differences between layers. The slab's free faces can set its gap. The melt's height is fixed by an assumed volume for each oxide, which the added thickness mostly repeats.", "note": "This is one small glass. Its step scatters from glass to glass by 0.6 to 1.2 V, depending on the layer, so only the mean of many is a prediction. A state's shares are as our DFT code divides it among the atoms, and another division would give other shares.", "caution": "Some of these results are doubtful; see the notes after them.", "zero_of_the_shifts": "The blank only adds HfO₂ to HfO₂, which should shift nothing, yet its vacuum step lies 0.26 ± 0.05 V from that of the stack with no layer, for an unknown cause. So the zero of these shifts is unsure by about that much, and those from the blank were mostly more negative than the measured ones.", "threshold_shift_of_all_cells_V": {"mean": -0.68, "standard_error": 0.082, "cells": 128, "mean_from_the_stack_with_no_layer": -0.415}, "r2SCAN": {"vacuum_step_hafnia_less_silica_eV": -1.392, "slab_gap_eV": 4.226, "highest_filled_state_shares": {"O": 0.94, "Si": 0.01, "Hf": 0.03, "Dy": 0.01, "Ca": 0.01}, "lowest_empty_state_shares": {"O": 0.41, "Si": 0.0, "Hf": 0.59, "Dy": 0.0, "Ca": 0.0}, "threshold_shift_V": 0.624, "largest_force_left_eV_per_angstrom": 0.05, "dopants": {"Ca": {"effective_coordination_number": 4.63, "oxygen_bond_angstrom": 2.306, "share_of_its_oxygens_on_Si": 0.63, "share_of_its_oxygens_on_Hf": 0.37}, "Dy": {"effective_coordination_number": 5.37, "oxygen_bond_angstrom": 2.269, "share_of_its_oxygens_on_Si": 0.65, "share_of_its_oxygens_on_Hf": 0.35}}, "Si_O_Si_bridges": 40, "oxygens_on_one_Si": 16, "O_O_bonds": 0}, "structure_from_the_learned_potentials": {"cell_angstrom": [10.5, 10.5, 29.0], "elements": "O Si Si O O Si Si O O Si O O O O O O Si Si O O O O O Si O O O O O Si O O Si Si Si O O O O O Si O Si O O Si O Si O O O O O O Si Si Si O Si O Si O O O O O Si Si Si O O O O O Hf O O O O O Hf O Hf O Hf O O O O Hf O O O O O Hf O Hf Hf O Hf O O Hf Hf O O O O Hf O O Hf O O Hf Hf O Hf Hf O Hf Hf O O O Hf O O O O Hf O Hf O O Hf Hf O O O O O O O Dy Ca O Ca Dy O O O Dy Ca O O O Dy O O Ca", "tags": "100010010110110111110011000011111010011100101100100110011100101100100111222212212121221211222221122221211212112212211212111111212112211222111111111111111111111111", "positions_angstrom": [[3.509, 3.692, 10.077], [0.858, 0.258, 6.564], [0.683, 7.931, 6.216], [0.767, 7.976, 7.846], [4.408, 1.55, 15.232], [5.648, 7.048, 6.471], [1.409, 3.101, 6.629], [4.044, 3.672, 13.697], [6.904, 7.275, 5.418], [4.215, 1.973, 13.692], [0.317, 6.559, 13.715], [8.52, 2.298, 8.092], [5.461, 2.083, 12.556], [6.412, 10.154, 11.886], [2.857, 6.079, 7.936], [2.525, 5.661, 14.498], [3.388, 4.384, 15.04], [6.714, 1.267, 11.918], [6.949, 7.764, 11.008], [2.51, 7.809, 12.9], [10.346, 3.455, 6.371], [1.143, 9.414, 5.682], [2.981, 1.178, 13.101], [9.405, 7.337, 13.24], [4.306, 6.373, 5.815], [8.108, 4.556, 6.87], [7.948, 8.412, 7.503], [8.141, 2.042, 5.618], [8.257, 6.803, 14.198], [7.874, 2.732, 9.551], [10.171, 3.071, 13.165], [2.024, 8.164, 9.766], [3.803, 7.256, 11.967], [8.178, 8.204, 5.882], [5.911, 8.974, 10.915], [1.36, 10.481, 8.087], [1.685, 6.778, 5.688], [1.347, 5.277, 9.71], [6.138, 9.551, 9.427], [4.697, 6.276, 12.799], [8.206, 0.493, 6.172], [6.148, 6.028, 7.619], [10.312, 2.491, 11.645], [6.993, 0.261, 7.267], [2.189, 3.42, 15.525], [1.796, 7.039, 14.17], [1.627, 2.932, 8.216], [8.802, 3.104, 6.695], [10.268, 9.509, 9.939], [5.395, 8.51, 7.2], [6.852, 3.969, 9.121], [3.476, 2.792, 18.043], [3.491, 6.371, 10.612], [9.749, 0.4, 6.686], [2.838, 5.842, 6.342], [1.958, 3.703, 9.678], [7.809, 6.337, 10.888], [8.19, 6.095, 9.289], [6.639, 9.308, 7.935], [1.596, 1.596, 5.996], [0.77, 9.127, 16.053], [2.412, 4.269, 6.056], [4.406, 8.667, 11.396], [6.875, 1.702, 10.336], [9.667, 7.594, 5.693], [8.064, 9.692, 5.177], [2.334, 6.547, 9.421], [0.899, 9.18, 8.937], [7.376, 5.182, 8.187], [9.153, 6.793, 11.702], [9.699, 8.668, 16.269], [1.148, 2.951, 10.863], [4.629, 6.564, 22.011], [4.299, 8.314, 23.822], [3.151, 10.064, 23.396], [7.108, 4.814, 23.776], [8.489, 4.932, 19.821], [9.552, 8.317, 23.819], [7.151, 10.068, 21.817], [8.547, 1.392, 19.964], [0.487, 1.314, 22.29], [8.558, 8.346, 20.012], [5.744, 4.814, 22.298], [0.771, 8.426, 20.131], [3.154, 3.064, 23.394], [1.856, 4.82, 23.772], [3.23, 4.999, 19.333], [7.157, 6.558, 21.815], [5.959, 6.251, 18.01], [7.492, 10.131, 19.795], [4.627, 3.064, 22.003], [4.625, 10.067, 22.012], [9.878, 6.568, 22.006], [1.854, 1.314, 23.762], [9.551, 4.82, 23.823], [2.263, 10.0, 19.505], [3.51, 10.442, 17.797], [8.407, 6.565, 23.399], [5.742, 1.317, 22.301], [9.549, 1.31, 23.818], [8.405, 3.066, 23.404], [8.973, 10.14, 18.224], [1.901, 3.068, 21.81], [2.126, 3.069, 19.64], [4.825, 4.574, 18.175], [7.157, 3.065, 21.818], [0.756, 3.279, 18.214], [9.877, 3.068, 22.014], [0.85, 1.2, 19.783], [9.947, 1.591, 18.256], [9.871, 10.065, 22.001], [7.11, 8.314, 23.768], [9.871, 4.874, 18.289], [1.901, 10.062, 21.809], [1.906, 6.564, 21.81], [7.422, 3.123, 19.729], [7.204, 6.625, 19.686], [4.296, 1.319, 23.822], [7.776, 9.734, 16.525], [3.153, 6.564, 23.397], [0.818, 4.8, 20.212], [4.81, 1.302, 18.583], [2.016, 6.578, 19.746], [7.866, 0.559, 15.243], [3.353, 1.206, 20.024], [8.538, 6.825, 18.058], [0.492, 4.819, 22.295], [3.209, 8.169, 19.371], [1.858, 8.316, 23.767], [8.702, 3.113, 18.126], [0.674, 6.578, 18.247], [8.405, 10.064, 23.398], [7.108, 1.319, 23.777], [9.943, 8.259, 18.534], [6.037, 8.349, 20.074], [4.298, 4.81, 23.817], [0.491, 8.318, 22.291], [5.74, 8.316, 22.298], [4.456, 4.827, 16.172], [6.04, 2.975, 18.2], [5.948, 4.781, 20.138], [6.57, 8.253, 16.206], [6.03, 1.28, 20.211], [6.366, 10.355, 18.033], [1.162, 10.259, 14.961], [4.906, 4.44, 11.561], [8.858, 9.841, 11.431], [0.015, 0.894, 11.978], [4.949, 8.441, 17.879], [9.671, 1.012, 14.194], [9.113, 2.943, 10.577], [8.09, 1.327, 12.656], [9.741, 8.923, 13.235], [2.395, 1.361, 16.118], [0.233, 4.414, 14.776], [1.714, 7.869, 15.559], [9.364, 5.036, 16.387], [10.483, 1.519, 16.352], [7.52, 6.296, 16.089], [1.093, 9.509, 17.662], [6.938, 5.151, 11.468], [1.766, 10.078, 12.311]]}, "structure_after_r2SCAN": {"cell_angstrom": [10.5, 10.5, 29.0], "elements": "O Si Si O O Si Si O O Si O O O O O O Si Si O O O O O Si O O O O O Si O O Si Si Si O O O O O Si O Si O O Si O Si O O O O O O Si Si Si O Si O Si O O O O O Si Si Si O O O O O Hf O O O O O Hf O Hf O Hf O O O O Hf O O O O O Hf O Hf Hf O Hf O O Hf Hf O O O O Hf O O Hf O O Hf Hf O Hf Hf O Hf Hf O O O Hf O O O O Hf O Hf O O Hf Hf O O O O O O O Dy Ca O Ca Dy O O O Dy Ca O O O Dy O O Ca", "tags": "100010010110110111110011000011111010011100101100100110011100101100100111222212212121221211222221122221211212112212211212111111212112211222111111111111111111111111", "positions_angstrom": [[3.495, 3.714, 10.02], [0.858, 0.258, 6.564], [0.683, 7.931, 6.216], [0.767, 7.976, 7.846], [4.429, 1.737, 15.166], [5.648, 7.048, 6.471], [1.409, 3.101, 6.629], [3.922, 3.722, 13.493], [6.904, 7.275, 5.418], [4.145, 2.041, 13.619], [0.178, 6.756, 13.681], [8.52, 2.298, 8.092], [5.273, 2.073, 12.382], [6.362, 10.184, 11.874], [2.857, 6.079, 7.936], [2.362, 5.713, 14.297], [3.246, 4.445, 14.822], [6.589, 1.305, 11.828], [6.953, 7.769, 11.018], [2.436, 7.876, 12.792], [10.346, 3.455, 6.371], [1.143, 9.414, 5.682], [2.828, 1.192, 13.276], [9.276, 7.469, 13.098], [4.306, 6.373, 5.815], [8.108, 4.556, 6.87], [7.948, 8.412, 7.503], [8.141, 2.042, 5.618], [8.068, 6.984, 14.001], [7.848, 2.736, 9.522], [10.088, 3.136, 13.085], [2.053, 8.171, 9.734], [3.761, 7.298, 11.94], [8.178, 8.204, 5.882], [5.913, 8.968, 10.919], [1.36, 10.481, 8.087], [1.685, 6.778, 5.688], [1.326, 5.3, 9.693], [6.189, 9.549, 9.437], [4.641, 6.329, 12.803], [8.206, 0.493, 6.172], [6.148, 6.028, 7.619], [10.261, 2.579, 11.578], [6.993, 0.261, 7.267], [2.054, 3.479, 15.291], [1.696, 7.133, 14.058], [1.627, 2.932, 8.216], [8.802, 3.104, 6.695], [10.372, 9.511, 10.036], [5.395, 8.51, 7.2], [6.852, 3.969, 9.121], [3.258, 2.887, 17.724], [3.486, 6.37, 10.6], [9.749, 0.4, 6.686], [2.838, 5.842, 6.342], [1.944, 3.73, 9.65], [7.798, 6.336, 10.862], [8.18, 6.105, 9.267], [6.639, 9.308, 7.935], [1.596, 1.596, 5.996], [0.595, 9.164, 15.8], [2.412, 4.269, 6.056], [4.396, 8.674, 11.346], [6.848, 1.659, 10.235], [9.667, 7.594, 5.693], [8.064, 9.692, 5.177], [2.327, 6.557, 9.406], [0.899, 9.18, 8.937], [7.376, 5.182, 8.187], [9.169, 6.743, 11.623], [9.537, 8.692, 15.931], [1.13, 2.99, 10.836], [4.372, 6.613, 21.626], [4.041, 8.362, 23.437], [2.893, 10.113, 23.011], [6.85, 4.863, 23.391], [8.194, 4.987, 19.413], [9.294, 8.366, 23.434], [6.893, 10.116, 21.431], [8.3, 1.404, 19.608], [0.229, 1.363, 21.904], [8.295, 8.377, 19.665], [5.486, 4.862, 21.912], [0.502, 8.449, 19.769], [2.896, 3.112, 23.008], [1.598, 4.868, 23.387], [2.953, 5.062, 19.002], [6.899, 6.607, 21.429], [5.662, 6.332, 17.698], [7.214, 10.158, 19.409], [4.369, 3.113, 21.618], [4.367, 10.116, 21.626], [9.62, 6.616, 21.621], [1.597, 1.363, 23.377], [9.294, 4.868, 23.437], [2.026, 10.053, 19.145], [3.237, 10.502, 17.367], [8.149, 6.613, 23.014], [5.484, 1.365, 21.916], [9.292, 1.359, 23.432], [8.147, 3.114, 23.019], [8.701, 10.156, 17.856], [1.644, 3.117, 21.425], [1.875, 3.132, 19.263], [4.588, 4.619, 17.911], [6.899, 3.114, 21.433], [0.497, 3.335, 17.861], [9.62, 3.117, 21.629], [0.603, 1.264, 19.455], [9.722, 1.588, 17.928], [9.613, 10.113, 21.616], [6.852, 8.363, 23.383], [9.589, 4.891, 17.938], [1.644, 10.11, 21.424], [1.648, 6.612, 21.424], [7.175, 3.129, 19.35], [6.933, 6.7, 19.302], [4.038, 1.368, 23.437], [7.518, 9.636, 16.167], [2.896, 6.612, 23.012], [0.534, 4.863, 19.835], [4.578, 1.35, 18.134], [1.73, 6.635, 19.367], [7.648, 0.54, 14.994], [3.13, 1.23, 19.609], [8.205, 6.943, 17.634], [0.234, 4.867, 21.91], [2.929, 8.218, 18.973], [1.6, 8.365, 23.381], [8.474, 3.1, 17.778], [0.381, 6.607, 17.866], [8.147, 10.112, 23.013], [6.85, 1.367, 23.392], [9.666, 8.287, 18.184], [5.766, 8.412, 19.7], [4.04, 4.859, 23.432], [0.233, 8.367, 21.906], [5.482, 8.364, 21.912], [4.356, 4.931, 15.878], [5.82, 3.027, 17.819], [5.675, 4.806, 19.769], [6.228, 8.236, 15.797], [5.772, 1.323, 19.801], [6.102, 10.341, 17.636], [0.96, 10.23, 14.642], [4.848, 4.521, 11.497], [8.741, 10.054, 11.194], [-0.113, 0.978, 11.87], [4.64, 8.465, 17.457], [9.494, 1.053, 14.045], [9.07, 3.025, 10.527], [7.94, 1.52, 12.56], [9.551, 9.055, 12.981], [2.237, 1.349, 15.675], [0.097, 4.528, 14.624], [1.684, 7.963, 15.45], [9.021, 5.042, 16.061], [10.366, 1.546, 16.054], [7.121, 6.241, 15.72], [0.818, 9.604, 17.389], [6.899, 5.169, 11.443], [1.559, 10.104, 12.221]]}, "notes_on_the_results": {"known_limit": "Where our DFT code holds a lanthanide's 4f shell in the core, it uses pslibrary's PAW files with an added f projector. That projector was set by agreement with VASP, so a repeat in VASP isn't wholly independent. "}, "run_times": ["melt and quench of 2 cells with the learned potential PET-MAD, 64 runs (162 atoms): 2,986 to 5,353 s each on 4 vCPUs (AMD EPYC, Intel Xeon).", "r²SCAN relaxation in our DFT code, 128 runs (162 atoms): 137 to 1,012 s each on 16 vCPUs (AMD EPYC, Intel Xeon).", "HSE06 single point in our DFT code, 4 runs (162 atoms): 480 to 729 s each on 16 vCPUs (AMD EPYC)."]}